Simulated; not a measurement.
{"formula": "NaGaH3BP2O10", "space_group": "C2/c", "property": "lattice thermal conductivity", "of": {"temperature_K": 300}, "method": {"name": "harmonic phonons by finite displacements in r²SCAN", "program": "Our DFT code for the forces and phonopy 4.13 for the interpolation, with our own scripts for the force constants and sums", "known_error": "In our tests of r²SCAN, 11 of 136 crystals with a measured structure had an imaginary mode, and in 7 crystals whose lowest mode was at 20i to 73i cm⁻¹, VASP's lay within 9 cm⁻¹ of it."}, "notes": ["The remaining notes are on the crystal's structure and ground state.", "The gap in r²SCAN is typically 20 to 30% too narrow, by our tests."], "caution": "Some of these results are doubtful; see the notes after them.", "structure": {"cell": {"a": 10.395, "b": 8.114, "c": 9.074, "beta": 116.5}, "sites": [["Na", "4e", 0, 0.1351, 0.25], ["Ga", "4c", 0.25, 0.25, 0], ["H", "4d", 0.25, 0.25, 0.5], ["H", "8f", -0.0099, 0.3181, 0.9272], ["B", "4e", 0, 0.5298, 0.25], ["P", "8f", 0.2224, 0.0666, 0.6778], ["O", "8f", 0.0621, 0.3703, 0.9013], ["O", "8f", 0.1108, 0.4205, 0.2484], ["O", "8f", 0.1619, 0.1995, 0.5413], ["O", "8f", 0.1719, 0.1064, 0.11], ["O", "8f", 0.1743, 0.0983, 0.8105]], "relaxed_in": "r²SCAN", "starting_structure": "a measured one from the Crystallography Open Database"}, "values": {"conductivity_W_per_m_K": null}, "ground_state": {"method": "r²SCAN", "program": "our DFT code", "energy_above_hull_meV_per_atom": 0, "magnetic_order": "none"}, "notes_on_the_results": {"notes": ["No conductivity was calculated, since the Boltzmann equation needs every phonon to be real.", "There are imaginary modes at 6 of the 6 wavevectors that were calculated. The lowest calculated mode is 562i cm⁻¹ at Γ. It has 63% of its kinetic energy on H, 21% on P and 12% on O. H moves furthest. So the crystal would distort at 0 K, unless zero-point motion prevents it. Heat can make such a structure stable, which harmonic phonons can't show.", "The remaining notes are on the crystal's structure and ground state.", "Learned potentials relaxed some other structures of this formula and put them higher, and DFT didn't calculate them, so one may still be lower."]}, "run_times": {"this_property": ["Our DFT code, r²SCAN single point, 257 runs: from 9 s (36 atoms, 4×4×4 k-mesh) to 40 s (72 atoms, 32 k-points) on 16 vCPUs, summing to 1.7 h.", "Our DFT code, r²SCAN DFPT permittivity and Born charges with their ground state (36 atoms, 32 k-points, further k-points of its own for the field's response): 27 s on 16 vCPUs (AMD EPYC).", "phonopy, phonon spectrum and thermal properties from given force constants (36 atoms): 18 s on 4 vCPUs (AMD EPYC).", "phonopy, phonon density of states from given force constants (36 atoms): 7 s on 4 vCPUs (AMD EPYC).", "Together these used 27 vCPU-hours."]}}